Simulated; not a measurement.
{"formula": "CuBSe2", "space_group": "C2/m", "property": "Seebeck coefficient against doping and temperature", "of": {"carriers": "holes"}, "method": {"name": "Boltzmann equation at a constant relaxation time, on HSE06's bands with spin–orbit coupling, as our own script fitted them to its levels and r²SCAN's", "program": "The DFT code and BoltzTraP2 26.3.1", "known_error": "In our tests on five undoped semimetals at 300 K, it had the wrong sign in two, and missed the measured coefficients by 8 to 79 μV/K, while it gave another, Fe₂VAl, a false gap of about 1 eV. In later tests with the DFT code on ScAs and WSi₂, whose bands overlap by over 1 eV, it had the right signs, and missed their small coefficients by up to 7 μV/K. Our only test on a doped crystal whose bands overlap by over 0.1 eV in r²SCAN was Cu₃SbSe₄, which is really a semiconductor, and there it missed measured coefficients by up to 370 μV/K."}, "notes": ["BoltzTraP2 interpolated the bands from 632 k-points that symmetry leaves distinct, and misses further points near the edges by about 17 meV.", "Each mass is that of one parabolic band with as many holes and the same conductivity or Seebeck coefficient. Those are of the holes alone, and count the undoped crystal's own among them.", "The values without an axis are for grains of all orientations side by side. In so low a symmetry the axes are the conductivity's principal ones, which are found anew at each doping and temperature.", "While one sign of carrier conducts, the coefficient depends on how the relaxation time changes with energy, and not on its length. The second set of values has scattering in proportion to the density of states, which in doped crystals missed measurements by more, nearly always falling short, and sometimes had the wrong sign. Among undoped semimetals it had the measured sign in CoSi, NbP, NbAs, TaAs and ScAs, but on r²SCAN's bands not in Fe₂VAl.", "Doping only moves the Fermi level in the static crystal's bands, which is crude at 10²¹ per cm³. Phonon drag and polarons are left out, and whether the crystal can be so doped or so heated isn't calculated.", "The remaining notes are on the crystal's structure and ground state.", "r²SCAN puts Cu's and Ag's filled d levels too high, so such a compound's gap is typically 0.6 to 1.1 eV too narrow, and can close."], "caution": "Some of these results are doubtful; see the notes after them.", "values": {"seebeck_coefficient_microvolt_per_K": null}, "structure": {"cell": {"a": 10.091, "b": 7.264, "c": 4.068, "beta": 95.25}, "sites": [["Cu", "4e", 0.25, 0.25, 0], ["B", "4i", 0.0398, 0, 0.3288], ["Se", "4g", 0, 0.2218, 0], ["Se", "4i", 0.2452, 0, 0.3774]], "relaxed_in": "r²SCAN", "starting_structure": "a calculated one from the Alexandria database"}, "ground_state": {"method": "r²SCAN", "program": "dft", "energy_above_hull_meV_per_atom": 99, "magnetic_order": "none"}, "notes_on_the_results": {"notes": ["The interpolation misses further points near the edges by about 17 meV, which is more than our check allows. So the figures are only a guide, and aren't counted as this crystal's values.", "The bands are r²SCAN's, corrected by a fit to HSE06's own levels at 56 k-points. Near the edges the fit misses a point that is left out of it by about 15 meV, on average.", "The bands have an overlap of 0.61 eV, against an overlap of 0.60 eV in r²SCAN with spin–orbit coupling. A narrow gap or an overlap can change much with the method, and these results with it. HSE06 was made self-consistent on a thin k-mesh, which can widen a narrow gap by about 0.05 eV.", "Within 0.3 eV of their top, the valence bands have maxima at a point near k = (0.37, 0.2, 0.01) (4 valleys), at the zone-boundary point k = (0.5, 0.5, 0) (2 valleys, 0.01 eV lower), at a point near k = (0.35, 0.02, −0.01) (2 valleys, 0.03 eV lower), at a point near k = (0.62, 0.02, 0.42) (2 valleys, 0.10 eV lower) and further off at other points. Here k is in the reciprocal axes of the conventional cell. Valleys with a barrier of under 15 meV between them count as one.", "If the real crystal has a gap, even HSE06 may leave it too narrow or closed, since the structure was relaxed without one, which can move the bonds that set it.", "The undoped crystal's own electrons and holes change the coefficient by 10 μV/K or more up to 10²¹ per cm³ at 300 K, up to 10²¹ at 600 K and up to 10²¹ at 900 K, and the second set's often at heavier doping and lower temperature too. Those values hang on the overlap, and on giving electrons and holes the same relaxation time.", "The undoped values hang on the overlap, and the coefficient above all on the assumption that electrons and holes have the same relaxation time.", "The highest power factor is sought among the dopings of 10¹⁷ to 10²¹ per cm³ that give the coefficient the carriers' own sign, and leave the Fermi level within 0.5 eV of the overlap. At 900 K it is still rising at one of those limits. At 300, 600 and 900 K its coefficient is under 100 μV/K in size, so the carriers' own conduction of heat would leave a poor thermoelectric.", "The remaining notes are on the crystal's structure and ground state.", "Another structure of this formula, one from the Materials Project in space group I-42d, lies 57 meV per atom below the crystal."]}, "run_times": {"this_property": ["r²SCAN+SOC single point with band energies, 9 runs (8 atoms, 360 k-points): from 11 s (bands at 37 k-points) to 54 s (bands at 99 k-points) on 16 vCPUs, summing to 4.8 min.", "Gaussian-process model of a hybrid's correction to the bands, 4 runs: 1 s each on 4 vCPUs (AMD EPYC), summing to 4 s.", "HSE06+SOC single point with band energies, 3 runs (8 atoms, 36 k-points, light settings): from 86 s to 1.9 min (both of those: bands at 12 k-points) on 16 vCPUs (Intel Xeon), summing to 5.1 min.", "BoltzTraP2, band interpolation and Boltzmann transport (8 atoms, 4 bands, 632 irreducible k-points): 6 s on 4 vCPUs (AMD EPYC).", "BoltzTraP2, band interpolation and search for valleys (8 atoms, 4 bands, 632 irreducible k-points): 5 s on 4 vCPUs (AMD EPYC).", "Together these used 2.7 vCPU-hours."]}}